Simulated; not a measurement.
{"formula": "WO3", "space_group": "P2_1/c", "property": "point defect", "of": {"defect": "interstitial H"}, "method": {"name": "HSE06 supercell at one k-point, with the atoms relaxed from where r²SCAN left them after a search in PBEsol, and corrected for its size, with r²SCAN's changes of energy in a larger supercell of 128 atoms", "program": "VASP 6.6.1, with our DFT code for the band gap and the permittivities, and pydefect 0.10.1 for the correction", "known_error": "Hydrogen's levels were 0.09 eV from measured ones on average in eight semiconductors; those tests had no larger supercell and no relaxation in the hybrid."}, "notes": ["Charges from +1 to −1 were calculated, in a supercell of 64 atoms whose images lie 10.5 Å apart. There, at one mean-value k-point, away from Γ, VASP relaxed 23 defect structures with PBEsol, and then, with r²SCAN, the best at each charge that the defect held. A relaxation stops, often at its first step in the second functional, once it is predicted to gain under 4 meV more in the first or 8 meV in the second, and that gain is counted. One that runs out of steps may have up to 50 meV left. The size correction (after Kumagai and Oba) uses a static permittivity of 11 to over 200 by axis.", "Only its likeliest places were calculated, so a lower one may have been missed. Only the nearest neighbours are listed, so longer bonds may be left out.", "In such a compound of W, HSE06's gap may be too wide as well as too narrow, and the levels' depths err with it.", "The remaining notes are on the crystal's structure and ground state.", "The gap in r²SCAN is typically 20 to 30% too narrow, by our tests."], "caution": "Some of these results are doubtful; see the notes after them.", "values": {"host_band_gap_eV": 2.9, "stable_charges": [1, 0], "transition_levels": [{"charges": "+1/0", "above_valence_band_eV": null, "below_conduction_band_eV": null}]}, "structure": {"cell": {"a": 7.341, "b": 7.554, "c": 10.603, "beta": 133.12}, "sites": [["W", "4e", 0.0331, 0.0301, 0.2807], ["W", "4e", 0.4688, 0.5255, 0.7168], ["O", "4e", 0.0229, 0.2406, 0.7353], ["O", "4e", 0.2134, 0.0106, 0.9951], ["O", "4e", 0.2238, 0.0355, 0.5055], ["O", "4e", 0.2787, 0.5339, 0.2787], ["O", "4e", 0.2801, 0.5336, 0.7807], ["O", "4e", 0.5026, 0.7405, 0.2206]], "relaxed_in": "r²SCAN", "starting_structure": "a measured one from the Crystallography Open Database"}, "ground_state": {"method": "r²SCAN", "program": "our DFT code", "energy_above_hull_meV_per_atom": 0, "magnetic_order": "none"}, "notes_on_the_results": {"notes": ["VASP then relaxed the perfect cell and three of the defect's structures in HSE06, on the same lattice. The perfect cell's atoms moved by up to 0.06 Å, which gained 0.17 eV, and the defect's structures were given the same moves beforehand. The valence-band top is the perfect cell's highest level, moved by r²SCAN's step from its k-point to the true top, and the gap of 2.9 eV is HSE06's by our DFT code. These values leave out spin–orbit coupling, which narrows the ground state's gap by 0.08 eV.", "A carrier is widely spread in the hybrid. In so small a cell its exchange with itself and the size correction then make its level too deep, so that isn't settled.", "With r²SCAN, VASP also relaxed the states that are stable or nearly so in a larger supercell, of 128 atoms whose images lie 13.0 Å apart, and corrected them likewise. That changed their energies by +0.03 eV at +1 and +0.19 eV at 0. HSE06 wasn't run in that cell, and its energies at those charges are given the same changes.", "As the Fermi level rises through the gap, the defect's charge goes from +1 to 0. (+1/0) isn't settled, and came out 2.88 eV above the valence-band top and 0.02 eV below the conduction-band bottom. No negative state was found to be stable in the gap.", "Counting from the valence-band top, the study from r²SCAN's energies, in the same gap, has (+1/0) shallow, under 0.01 eV from the conduction-band bottom by a hydrogen-like model.", "At a charge of +1, it has 1 O at 0.97 Å. At a charge of 0, with one unpaired electron and 77% of the atoms' spin on seven W, it has 1 O at 0.98 Å.", "In HSE06 some of the charge is in a band at a charge of −1, so that state is left out.", "The defect's own relaxation in HSE06 gained 0.10 eV at +1 and 0.10 eV at 0. At a charge of 0 a carrier has a wide orbital, which in so small a cell gains up to 0.15 eV too much by exchange with itself, so it may be bound that much less.", "From H₂ gas at 1000 K and 1 bar, whatever else that would form, H⁺ costs −2.53 eV with the Fermi level at the valence-band top.", "These further numbers aren't settled. A state at a charge of −1 isn't counted, since some of the charge is in a band. If it is counted, then by HSE06's own states, at +1, 0 and −1, (+1/−1) lies 0.12 eV below the conduction-band bottom. The energy of so spread an electron depends on the cell. At its one k-point, the perfect crystal's lowest empty level lies 0.35 eV above the conduction-band bottom, and the electron gains up to 0.15 eV by exchange with itself."]}, "run_times": {"this_property": ["Our DFT code, HSE06 single point with band energies (32 atoms, 3×3×3 k-mesh, bands at 6 k-points): 4.5 min on 16 vCPUs (AMD EPYC).", "Our DFT code, r²SCAN single point with band energies (32 atoms, 54 k-points, bands at 4 k-points): 7 s on 16 vCPUs (AMD EPYC).", "Our DFT code, r²SCAN DFPT Γ-point phonons, permittivity and Born charges with their ground state (32 atoms, 36 k-points, 36-point k-mesh for the density and further k-points of its own for the field's response): 10 s on one H100 GPU.", "Our DFT code, r²SCAN DFPT Γ-point phonons with their ground state (32 atoms, 128 k-points): 2.9 min on 16 vCPUs (AMD EPYC).", "pydefect, finite-size charge corrections, 28 runs: 2 to 4 s each on 4 vCPUs (AMD EPYC), summing to 78 s.", "Its runs, timed or not, include those on the perfect crystal, and the semilocal search for the defect's structures."]}}